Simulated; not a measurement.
{"formula": "GdCrS3", "space_group": "Pnma", "property": "electric field gradients and quadrupole couplings", "method": {"name": "r²SCAN", "program": "dft", "known_error": "In our tests on 74 crystals, none a known magnet or with a U, 83 quadrupole couplings lay typically 10% from the measured ones, but small ones can be far off, and in four salts with nearly degenerate d orbitals Fe's Mössbauer splittings were mostly 1.6 to 3 times too large."}, "notes": ["The gradients are for atoms at rest. Vzz is the tensor's principal value of largest size. A coupling is the size of eQVzz/h, for the isotope's tabulated quadrupole moment Q (Stone, IAEA, INDC(NDS)-0833, 2021). A site's number counts its element's sites in the structure's order.", "Spin–orbit coupling is left out, which can move the gradients at and beside Gd. In our tests it moved some heavy elements' by next to nothing, and Bi's in Bi₂Se₃ by over half.", "The gradient at Gd is less sure than the known error says: in our tests on three metals, Gd's was 0.4 to 1.6 times the measured one.", "The gradients are those of the magnetic state, whose order, uneven filling of the orbitals or slight distortion can give a site a gradient or an asymmetry that the structure's symmetry forbids. Where it makes a site's atoms differ, the largest is given. An NQR line leaves out the hyperfine field of that order, which would split it.", "The remaining notes are on the crystal's structure and ground state.", "r²SCAN can choose the wrong magnetic order, or give one to a crystal that really has none."], "caution": "Some of these results are doubtful; see the notes after them.", "values": {"sites": {"Gd": {"Vzz_1e21_V_per_m2": -2.0, "asymmetry": 0.21, "isotope": "155Gd", "quadrupole_coupling_size_MHz": 61.3, "highest_NQR_line_MHz": 30.9}, "Cr": {"Vzz_1e21_V_per_m2": -2.14, "asymmetry": 0.67, "isotope": "53Cr", "quadrupole_coupling_size_MHz": 7.75, "highest_NQR_line_MHz": 4.15}, "S1": {"Vzz_1e21_V_per_m2": -2.8, "asymmetry": 0.51, "Vzz_axis": "along b", "isotope": "33S", "quadrupole_coupling_size_MHz": 4.7, "highest_NQR_line_MHz": 2.45}, "S2": {"Vzz_1e21_V_per_m2": -4.7, "asymmetry": 0.49, "Vzz_axis": "at 76° to its shortest bond (to Cr)", "isotope": "33S", "quadrupole_coupling_size_MHz": 7.89, "highest_NQR_line_MHz": 4.1}, "S3": {"Vzz_1e21_V_per_m2": 0.96, "asymmetry": 0.89, "Vzz_axis": "along b", "isotope": "33S", "quadrupole_coupling_size_MHz": 1.61, "highest_NQR_line_MHz": 0.908}}}, "structure": {"cell": {"a": 7.646, "b": 3.728, "c": 12.942}, "sites": [["Gd", "4c", 0.0906, 0.25, 0.1715], ["Cr", "4c", 0.3444, 0.25, 0.9495], ["S", "4c", 0.1932, 0.25, 0.7894], ["S", "4c", 0.3403, 0.25, 0.5069], ["S", "4c", 0.4844, 0.25, 0.1122]], "relaxed_in": "r²SCAN", "starting_structure": "a guess, made by putting other elements into another crystal's structure, and relaxing or resizing it with learned potentials"}, "ground_state": {"method": "r²SCAN", "program": "dft", "energy_above_hull_meV_per_atom": 11, "magnetic_order": "antiferromagnetic", "kind_of_order_is_decided_in_this_method": false}, "notes_on_the_results": {"notes": ["By Löwdin's projections, S1's p orbital along the axis of Vzz holds 1.62 electrons, and the two across it 1.56 each on average; S2's p orbital along the axis of Vzz holds 1.63 electrons, and the two across it 1.54 each on average; S3's p orbital along the axis of Vzz holds 1.57 electrons, and the two across it 1.57 each on average. These counts move charge from anions to cations, so they compare only between sites with like neighbours, and to about 0.03 electron. In our tests an imbalance of under 0.2 electron followed the gradient poorly.", "Where the asymmetry is near 1, Vzz's sign and axis say little.", "The remaining notes are on the crystal's structure and ground state.", "The magnetic order is undecided, since the lowest states are too close to rank with confidence.", "Against the structure on which the magnetic orders were first compared, the lowest one's relaxation strains the crystal by up to 2.8% and shifts atoms by up to 0.11 Å.", "Without a U, the gap in r²SCAN of a compound with moments on an open d shell can be several times too narrow."]}, "run_times": {"this_property": ["r²SCAN single point with electric field gradients (20 atoms, 112 k-points, spin-polarised): 99 s on 16 vCPUs (Intel Xeon).", "r²SCAN single point (20 atoms, 112 k-points, spin-polarised): 2.6 min on 16 vCPUs (Intel Xeon).", "Together these used 67 vCPU-minutes."]}}